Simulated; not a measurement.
{"formula": "PbSb2Te4", "space_group": "R-3m", "property": "a calculation that gave no result", "of": {"calculation": "an absorption spectrum with spin–orbit coupling", "settings": {"gap": "HSE06", "wavelength": 589, "thickness": 500}}, "method": {"name": "an absorption spectrum with spin–orbit coupling, for the crystal as relaxed in r²SCAN+rVV10", "program": "dft"}, "notes": ["The remaining notes are on the crystal's structure and ground state.", "The ground state's two gaps alone don't show whether spin–orbit coupling has inverted the bands.", "Without spin–orbit coupling, the gap in r²SCAN+rVV10 of a compound of Pb, Bi or Po can be far wider than the real one, as it is in PbTe and Bi₂Te₃.", "With spin–orbit coupling a gap in r²SCAN+rVV10 is usually too narrow, unless the bands are inverted, so it needn't be nearer the real one than the gap without."], "structure": {"cell": {"a": 4.363, "c": 42.3}, "sites": [["Pb", "3a", 0, 0, 0], ["Sb", "6c", 0, 0, 0.4265], ["Te", "6c", 0, 0, 0.132], ["Te", "6c", 0, 0, 0.2862]], "relaxed_in": "r²SCAN+rVV10", "starting_structure": "a calculated one from the Materials Project"}, "ground_state": {"method": "r²SCAN+rVV10", "program": "dft", "energy_above_hull_meV_per_atom": 7, "magnetic_order": "none"}, "notes_on_the_results": {"notes": ["With spin–orbit coupling r²SCAN's bands have no gap, against 0.49 eV without it, and a metal's spectrum with the coupling hasn't been set up here."]}, "run_times": {"this_calculation": ["r²SCAN single point, 2 runs (7 atoms): 6 s (49 k-points) and 10 s (196 k-points) on 4 vCPUs (AMD EPYC).", "r²SCAN single point with band energies, 2 runs (7 atoms, 98 k-points): 12 s (bands at 43 k-points) and 20 s (bands at 89 k-points) on 4 vCPUs (AMD EPYC).", "r²SCAN+SOC single point with band energies (7 atoms, 100 k-points, with a search for the band edges over many further k-points): 20 s on 16 vCPUs (AMD EPYC).", "Together these used 8.5 vCPU-minutes."]}}